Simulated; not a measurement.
{"formula": "Zr4Al3", "space_group": "P6/mmm", "property": "vacancy", "of": {"defect": "Al vacancy", "charge": 0}, "method": {"name": "r²SCAN supercell, relaxed in a fixed cell", "program": "dft", "known_error": "In 25 pure metals the vacancy's energy was 0.3 eV from the measured one on average and up to 1.1 eV off; no alloy or metallic compound was checked, and of magnetic compounds only two oxides, whose O vacancies were 0.3 and 0.9 eV too high."}, "notes": ["It is in a supercell of 56 atoms that repeats every 10.8 Å.", "In the compound the chemical potential of Al is at most its element's, and wherever it is lower, the vacancy costs less by as much."], "structure": {"cell": {"a": 5.441, "c": 5.392}, "sites": [["Zr", "2c", "1/3", "2/3", 0], ["Zr", "2e", 0, 0, 0.2391], ["Al", "3g", 0.5, 0, 0.5]], "relaxed_in": "r²SCAN", "starting_structure": "a calculated one from the Materials Project"}, "values": {"formation_energy_with_its_atom_put_in_its_element_eV": 3.12, "the_same_with_no_atom_moved_eV": 3.2, "element_as": "fcc Al (space group Fm-3m)", "change_of_net_moment_muB": 0.0}, "ground_state": {"method": "r²SCAN", "program": "dft", "energy_above_hull_meV_per_atom": 0, "magnetic_order": "none"}, "notes_on_the_results": {"notes": ["Relaxing moves the nearest atoms: 4 Al by 0.05 Å inwards; 8 Zr by 0.03 Å outwards on average.", "A learned potential (PET-OMat) gave DFT its first guess, and found no other low minimum by pushing the atoms around this vacancy."]}, "run_times": {"this_property": ["The learned potential PET-OMat, relaxations of a supercell with a vacancy (55 atoms, 1 defect position): 41 s on 16 vCPUs (AMD EPYC).", "r²SCAN relaxation in a fixed cell, 4 runs (3×3×3 k-mesh): from 28 s (56 atoms, 4 steps) to 88 s (55 atoms, spin-polarised, 2 steps) on 16 vCPUs (AMD EPYC), summing to 3.8 min.", "r²SCAN single point, 7 runs (55 atoms, spin-polarised): from 81 s (3×3×3 k-mesh) to 7.5 min (162 k-points) on 16 vCPUs (AMD EPYC), summing to 25 min.", "r²SCAN single point, 2 runs (7 atoms): 6 s (6×6×6 k-mesh) and 11 s (1,296 k-points) on 4 vCPUs (AMD EPYC).", "Together these used 7.9 vCPU-hours.", "Its runs, timed or not, include those on the perfect crystal, but not any shared ones behind its element's energy."]}}